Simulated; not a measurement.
{"material": "SrTiO₃/K₀.₅Ag₀.₅Ta₀.₂₅Nb₀.₇₅O₃ on SrTiO₃(001)", "family": "junctions of perovskite oxides", "design": {"substrate": "SrTiO3", "face": "001", "first": "SrTiO3", "second": "K0.5Ag0.5Ta0.25Nb0.75O3"}, "junction": "SrTiO₃/K₀.₅Ag₀.₅Ta₀.₂₅Nb₀.₇₅O₃ on SrTiO₃(001)", "structure": "perovskite", "substrate": "SrTiO₃", "face": "(001)", "method": {"program": "dft", "version": "0.2.0 for most permittivities and relaxations of superlattices", "settings": "PAW at 520 eV. Each layer is relaxed in r²SCAN as a strained bulk crystal. Its band edges are those of a dielectric-dependent hybrid, which is PBE0 with its share of exact exchange set once to the inverse of the layer's electronic permittivity in r²SCAN. r²SCAN adds the shifts from a finer k-mesh and from spin–orbit coupling. The potentials at the atoms of an r²SCAN superlattice line up the two layers, whose middles are held while the interfaces relax, and the barriers are the mean of its two interfaces'."}, "check_against_measurements": {"summary": "The barrier for holes was compared with five measured junctions (Schafranek et al., 2011; Treske et al., 2015; Baniecki et al., 2017; Kim et al., 2019; Hoffmann et al., 2026), which are too few for a verdict. Two of the five are photoemission values that their authors think 0.3 and 0.4 eV too small, and two more junctions were left out since laboratories disagree. Its mean error was 0.58 eV in a value, more than the measured values' mean size of 0.34 eV, and 0.43 eV in a change between two junctions, which beats predicting no change (0.73 eV) only through one of the five. Two barriers calculated as 1.1 eV were measured as 0.16 and 0.30 eV, and one calculated as −0.54 eV as 0.15 eV. HSE06, which hadn't been chosen beforehand, did better on the same five, with 0.37 eV in a value and 0.16 eV in a change. The barrier for electrons did worse than predicting no change, with a mean error of 1.2 eV on six junctions, whose values were derived from valence offsets and gaps, or from tunnelling fits that their authors call underestimates (Kim et al., 2017 and 2019; Cho et al., 2021). Alloys and the gaps are unchecked.", "properties": {"barrier for holes": {"bar": "missed, with too few cases, an error in a change of 0.43 eV, against a bar of 0.35 and 0.73 for predicting no change, and an error in a value of 0.58 eV, against a bar of 0.17", "least_change_taken_as_resolved": "0.75 eV"}}, "failed": {"barrier for electrons": "an error in a change of 0.83 eV, against a bar of 0.13 and 0.27 for predicting no change"}}, "warnings": "An alloy is one small ordered cell, the interfaces are undoped, and the atoms don't vibrate. Whether a layer could be grown, or would relax its strain, separate or take another structure, is untested. Each bulk layer keeps a centre of inversion, so a ferroelectric is calculated unpolarised. The superlattice's free planes can polarise. In five junctions with a titanate, barring their moves in the plane changed the r²SCAN line-up by up to 0.05 eV. Relaxed in the DFT code's r²SCAN, eleven alloys' lattice constants lay from 0.1% below to 0.8% above the interpolated ones, so an alloy's strains can be out by that much. Two B cations in equal amounts are in rock-salt order, whose gap may be far from a random alloy's. The layers share an AO plane at one interface and a BO₂ plane at the other, and the barriers are the mean of the two. Those planes leave no charge even where the cations' valences differ, so any electron gas is left out.", "definitions": "The barrier for electrons is the second layer's conduction edge less the first's, and that for holes is the first's valence edge less the second's. Of the four methods, the last is the result, and the only one that the check against measurements speaks of. The substrate only sets the lattice in the plane. Strain is positive under tension, against a lattice that in an alloy is interpolated linearly between calculated ones.", "barriers_from_the_first_layer_into_the_second_eV": {"r²SCAN": {"electrons": -0.38, "holes": -0.17}, "HSE06": {"electrons": -0.572, "holes": -0.056}, "dielectric-dependent hybrid": {"electrons": -0.532, "holes": -0.169}, "that hybrid with spin–orbit coupling": {"electrons": -0.533, "holes": -0.209}}, "calculated_alignment": "straddling (type I)", "layers": [{"material": "SrTiO₃", "is_an_ordered_model_of_an_alloy": false, "strains_along_the_cell_vectors_in_the_plane_percent": [0.0, 0.0], "principal_strains_in_the_plane_percent": [0.0, 0.0], "strain_along_the_growth_percent": -0.07, "mean_bonds_A": {"Ti–O": 1.955}, "mean_B_O_B_angles_degrees": {"in the plane": 174.8, "across the plane": 172.7}, "electronic_permittivity_r2scan": 5.65, "share_of_exact_exchange": 0.177, "orbitals_of_the_edges_r2scan": {"valence": {"O 2p": 0.995, "Ti 3d": 0.005}, "conduction": {"Ti 3d": 1.0}}, "gap_eV": {"r²SCAN": 2.306, "HSE06": 3.384, "dielectric-dependent hybrid": 3.457, "that hybrid with spin–orbit coupling": 3.447}, "structure_before_relaxing_A": {"symbols": ["O", "O", "O", "O", "O", "O", "O", "O", "O", "O", "O", "O", "Ti", "Ti", "Ti", "Ti", "Sr", "Sr", "Sr", "Sr"], "cell": [[5.524, 0.0, 0.0], [0.0, 5.524, 0.0], [0.0, 0.0, 7.812]], "positions": [[1.2429, 1.5191, -0.195303], [4.0049, 1.2429, 0.195303], [1.5191, 4.2811, -0.195303], [4.2811, 4.0049, 0.195303], [0.276196, 0.0, 1.953], [2.485804, 2.762, 1.953], [1.2429, 1.5191, 4.101303], [4.0049, 1.2429, 3.710697], [1.5191, 4.2811, 4.101303], [4.2811, 4.0049, 3.710697], [-0.276196, 0.0, 5.859], [3.038196, 2.762, 5.859], [0.0, 0.0, 0.0], [2.762, 2.762, 0.0], [0.0, 0.0, 3.906], [2.762, 2.762, 3.906], [2.762, 0.0, 1.953], [0.0, 2.762, 1.953], [2.762, 0.0, 5.859], [0.0, 2.762, 5.859]]}, "structure_after_relaxing_A": {"symbols": ["O", "O", "O", "O", "O", "O", "O", "O", "O", "O", "O", "O", "Ti", "Ti", "Ti", "Ti", "Sr", "Sr", "Sr", "Sr"], "cell": [[5.524, 0.0, 0.0], [0.0, 5.524, 0.0], [0.0, 0.0, 7.806598]], "positions": [[1.380011, 1.382032, 7.718395], [4.142011, 1.379968, 0.088204], [1.381989, 4.144032, 7.718395], [4.143989, 4.141968, 0.088204], [0.123908, 0.000296, 1.95165], [2.638092, 2.762296, 1.95165], [1.380011, 1.382032, 3.991503], [4.142011, 1.379968, 3.815095], [1.381989, 4.144032, 3.991503], [4.143989, 4.141968, 3.815095], [5.400092, -0.000296, 5.854949], [2.885908, 2.761704, 5.854949], [0.0, -0.0, -0.0], [2.762, 2.762, -0.0], [0.0, -0.0, 3.903299], [2.762, 2.762, 3.903299], [2.764419, -0.000317, 1.95165], [-0.002419, 2.761683, 1.95165], [2.759581, 0.000317, 5.854949], [0.002419, 2.762317, 5.854949]]}}, {"material": "K₀.₅Ag₀.₅Ta₀.₂₅Nb₀.₇₅O₃", "is_an_ordered_model_of_an_alloy": true, "strains_along_the_cell_vectors_in_the_plane_percent": [-1.39, -1.39], "principal_strains_in_the_plane_percent": [-1.39, -1.39], "strain_along_the_growth_percent": 0.93, "mean_bonds_A": {"Ta–O": 1.98, "Nb–O": 1.982}, "mean_B_O_B_angles_degrees": {"in the plane": 166.2, "across the plane": 169.0}, "electronic_permittivity_r2scan": 6.05, "share_of_exact_exchange": 0.165, "orbitals_of_the_edges_r2scan": {"valence": {"O 2p": 0.472, "Ag 4d": 0.527}, "conduction": {"Nb 4d": 0.984, "Ag 4d": 0.01}}, "gap_eV": {"r²SCAN": 1.755, "HSE06": 2.756, "dielectric-dependent hybrid": 2.757, "that hybrid with spin–orbit coupling": 2.705}, "structure_before_relaxing_A": {"symbols": ["O", "O", "O", "O", "O", "O", "O", "O", "O", "O", "O", "O", "Ta", "Nb", "Nb", "Nb", "K", "Ag", "K", "Ag"], "cell": [[5.524, 0.0, 0.0], [0.0, 5.524, 0.0], [0.0, 0.0, 7.988928]], "positions": [[1.2429, 1.5191, -0.199734], [4.0049, 1.2429, 0.199734], [1.5191, 4.2811, -0.199734], [4.2811, 4.0049, 0.199734], [0.276185, 0.0, 1.997232], [2.485815, 2.762, 1.997232], [1.2429, 1.5191, 4.194198], [4.0049, 1.2429, 3.79473], [1.5191, 4.2811, 4.194198], [4.2811, 4.0049, 3.79473], [-0.276185, 0.0, 5.991696], [3.038185, 2.762, 5.991696], [0.0, 0.0, 0.0], [2.762, 2.762, 0.0], [0.0, 0.0, 3.994464], [2.762, 2.762, 3.994464], [2.762, 0.0, 1.997232], [0.0, 2.762, 1.997232], [2.762, 0.0, 5.991696], [0.0, 2.762, 5.991696]]}, "structure_after_relaxing_A": {"symbols": ["O", "O", "O", "O", "O", "O", "O", "O", "O", "O", "O", "O", "Ta", "Nb", "Nb", "Nb", "K", "Ag", "K", "Ag"], "cell": [[5.524, 0.0, 0.0], [0.0, 5.524, 0.0], [0.000445, -0.001152, 7.995678]], "positions": [[1.247559, 1.512742, 7.794295], [4.006907, 1.245778, 0.000351], [1.517538, 4.277069, 7.995327], [4.276886, 4.010106, 0.201383], [0.100262, 0.163398, 1.995712], [2.596133, 2.662315, 2.000369], [1.242912, 1.517905, 4.199929], [4.004687, 1.240695, 3.996873], [1.519758, 4.282153, 3.998805], [4.281534, 4.004943, 3.795749], [5.424183, -0.16455, 5.999967], [2.928312, 2.860533, 5.99531], [-0.0, -0.0, 0.0], [2.762, 2.762, 0.0], [0.000223, -0.000576, 3.997839], [2.762223, 2.761424, 3.997839], [2.788255, -0.026767, 2.000953], [0.020424, 2.744354, 2.001409], [2.736191, 0.025615, 5.994726], [-0.019978, 2.778494, 5.99427]]}}], "superlattice": {"thicknesses_A": {"K₀.₅Ag₀.₅Ta₀.₂₅Nb₀.₇₅O₃": 22.0, "SrTiO₃": 25.4}, "atoms_held": [1, 3, 6, 8, 11, 14, 17, 20, 23, 26, 29, 31, 34, 36, 39, 42, 45, 48, 51, 53, 56, 59, 63, 66, 70, 73, 76, 79, 82, 85, 89, 92, 95, 98, 102, 105, 108, 111, 115, 118], "structure_before_relaxing_A": {"symbols": ["O", "O", "O", "O", "O", "O", "O", "O", "O", "O", "O", "O", "O", "O", "O", "O", "O", "O", "O", "O", "O", "O", "O", "O", "O", "O", "O", "O", "O", "O", "O", "O", "O", "Ta", "Ta", "Ta", "Nb", "Nb", "Nb", "Nb", "Nb", "Nb", "Nb", "Nb", "K", "K", "K", "Ag", "Ag", "Ag", "K", "K", "Ag", "Ag", "Ag", "O", "O", "O", "O", "O", "O", "O", "O", "O", "O", "O", "O", "O", "O", "O", "O", "O", "O", "O", "O", "O", "O", "O", "O", "O", "O", "O", "O", "O", "O", "O", "O", "O", "O", "O", "O", "O", "O", "O", "Ti", "Ti", "Ti", "Ti", "Ti", "Ti", "Ti", "Ti", "Ti", "Ti", "Ti", "Ti", "Ti", "Sr", "Sr", "Sr", "Sr", "Sr", "Sr", "Sr", "Sr", "Sr", "Sr", "Sr", "Sr", "Sr"], "cell": [[5.524, 0.0, 0.0], [0.0, 5.524, 0.0], [0.001224, -0.003168, 47.359558]], "positions": [[1.248338, 1.510726, 47.158175], [1.247559, 1.512742, 7.794295], [1.248004, 1.51159, 15.789973], [4.007352, 1.244626, 7.996029], [4.007797, 1.243474, 15.991707], [1.518317, 4.275053, 47.359207], [1.517538, 4.277069, 7.995327], [1.517983, 4.275917, 15.991005], [4.277331, 4.008954, 8.197061], [4.277776, 4.007802, 16.192739], [0.100262, 0.163398, 1.995712], [0.100707, 0.162246, 9.99139], [0.101152, 0.161094, 17.987068], [2.596133, 2.662315, 2.000369], [2.596578, 2.661163, 9.996047], [2.597023, 2.660011, 17.991725], [1.242912, 1.517905, 4.199929], [1.243357, 1.516753, 12.195607], [1.243802, 1.515601, 20.191285], [4.004687, 1.240695, 3.996873], [4.005132, 1.239543, 11.992551], [4.005577, 1.238391, 19.988229], [1.519758, 4.282153, 3.998805], [1.520203, 4.281001, 11.994483], [1.520648, 4.279849, 19.990161], [4.281534, 4.004943, 3.795749], [4.281979, 4.003791, 11.791427], [4.282424, 4.002639, 19.787105], [5.424183, 5.35945, 5.999967], [5.424628, 5.358298, 13.995645], [2.928312, 2.860533, 5.99531], [2.928757, 2.859381, 13.990988], [2.929202, 2.858229, 21.986666], [-0.0, 0.0, -0.0], [0.000445, 5.522848, 7.995678], [0.00089, 5.521696, 15.991356], [2.762445, 2.760848, 7.995678], [2.76289, 2.759696, 15.991356], [0.000223, 5.523424, 3.997839], [0.000668, 5.522272, 11.993517], [0.001113, 5.52112, 19.989195], [2.762223, 2.761424, 3.997839], [2.762668, 2.760272, 11.993517], [2.763113, 2.75912, 19.989195], [2.788255, 5.497233, 2.000953], [2.7887, 5.496081, 9.996631], [2.789145, 5.494929, 17.992309], [0.020424, 2.744354, 2.001409], [0.020869, 2.743202, 9.997087], [0.021314, 2.74205, 17.992765], [2.736191, 0.025615, 5.994726], [2.736636, 0.024463, 13.990404], [5.504022, 2.778494, 5.99427], [5.504467, 2.777342, 13.989948], [5.504912, 2.77619, 21.985626], [1.381235, 1.378864, 23.851561], [1.381235, 1.378864, 31.658159], [1.381235, 1.378864, 39.464757], [4.143235, 1.3768, 24.027968], [4.143235, 1.3768, 31.834566], [4.143235, 1.3768, 39.641164], [4.142011, 1.379968, 0.088204], [1.383213, 4.140864, 23.851561], [1.383213, 4.140864, 31.658159], [1.383213, 4.140864, 39.464757], [4.145213, 4.1388, 24.027968], [4.145213, 4.1388, 31.834566], [4.145213, 4.1388, 39.641164], [4.143989, 4.141968, 0.088204], [0.125132, 5.521128, 25.891414], [0.125132, 5.521128, 33.698012], [0.125132, 5.521128, 41.50461], [2.639316, 2.759128, 25.891414], [2.639316, 2.759128, 33.698012], [2.639316, 2.759128, 41.50461], [1.381235, 1.378864, 27.931267], [1.381235, 1.378864, 35.737865], [1.381235, 1.378864, 43.544463], [4.143235, 1.3768, 27.754859], [4.143235, 1.3768, 35.561457], [4.143235, 1.3768, 43.368055], [1.383213, 4.140864, 27.931267], [1.383213, 4.140864, 35.737865], [1.383213, 4.140864, 43.544463], [4.145213, 4.1388, 27.754859], [4.145213, 4.1388, 35.561457], [4.145213, 4.1388, 43.368055], [5.401316, 5.520536, 21.988115], [5.401316, 5.520536, 29.794713], [5.401316, 5.520536, 37.601311], [5.401316, 5.520536, 45.407909], [2.887132, 2.758536, 29.794713], [2.887132, 2.758536, 37.601311], [2.887132, 2.758536, 45.407909], [0.001224, 5.520832, 23.939764], [0.001224, 5.520832, 31.746362], [0.001224, 5.520832, 39.55296], [2.763224, 2.758832, 23.939764], [2.763224, 2.758832, 31.746362], [2.763224, 2.758832, 39.55296], [2.762, 2.762, -0.0], [0.001224, 5.520832, 27.843063], [0.001224, 5.520832, 35.649661], [0.001224, 5.520832, 43.456259], [2.763224, 2.758832, 27.843063], [2.763224, 2.758832, 35.649661], [2.763224, 2.758832, 43.456259], [2.765643, 5.520515, 25.891414], [2.765643, 5.520515, 33.698012], [2.765643, 5.520515, 41.50461], [5.522805, 2.758515, 25.891414], [5.522805, 2.758515, 33.698012], [5.522805, 2.758515, 41.50461], [2.760805, 5.521149, 21.988115], [2.760805, 5.521149, 29.794713], [2.760805, 5.521149, 37.601311], [2.760805, -0.002851, 45.407909], [0.003643, 2.759149, 29.794713], [0.003643, 2.759149, 37.601311], [0.003643, 2.759149, 45.407909]]}, "structure_after_relaxing_A": {"symbols": ["O", "O", "O", "O", "O", "O", "O", "O", "O", "O", "O", "O", "O", "O", "O", "O", "O", "O", "O", "O", "O", "O", "O", "O", "O", "O", "O", "O", "O", "O", "O", "O", "O", "Ta", "Ta", "Ta", "Nb", "Nb", "Nb", "Nb", "Nb", "Nb", "Nb", "Nb", "K", "K", "K", "Ag", "Ag", "Ag", "K", "K", "Ag", "Ag", "Ag", "O", "O", "O", "O", "O", "O", "O", "O", "O", "O", "O", "O", "O", "O", "O", "O", "O", "O", "O", "O", "O", "O", "O", "O", "O", "O", "O", "O", "O", "O", "O", "O", "O", "O", "O", "O", "O", "O", "O", "Ti", "Ti", "Ti", "Ti", "Ti", "Ti", "Ti", "Ti", "Ti", "Ti", "Ti", "Ti", "Ti", "Sr", "Sr", "Sr", "Sr", "Sr", "Sr", "Sr", "Sr", "Sr", "Sr", "Sr", "Sr", "Sr"], "cell": [[5.524, 0.0, 0.0], [0.0, 5.524, 0.0], [0.001224, -0.003168, 47.359558]], "positions": [[1.366206, 1.413009, 47.150775], [1.247559, 1.512742, 7.794295], [1.241094, 1.518347, 15.776849], [4.007352, 1.244626, 7.996029], [4.002782, 1.248625, 15.995325], [1.472896, 4.189411, 47.254437], [1.517538, 4.277069, 7.995327], [1.505541, 4.271869, 15.992071], [4.277331, 4.008954, 8.197061], [4.260608, 4.023671, 16.192513], [0.100486, 0.156526, 2.010292], [0.100707, 0.162246, 9.99139], [0.111839, 0.18167, 17.98523], [2.585774, 2.678191, 1.995289], [2.596578, 2.661163, 9.996047], [2.580813, 2.657515, 17.996854], [1.19064, 1.558318, 4.207148], [1.243357, 1.516753, 12.195607], [1.249675, 1.522836, 20.237561], [3.95478, 1.204141, 3.980063], [4.005132, 1.239543, 11.992551], [3.953558, 1.140194, 20.040378], [1.507264, 4.297428, 3.994682], [1.520203, 4.281001, 11.994483], [1.651774, 4.371219, 20.059599], [4.275921, 4.003514, 3.794329], [4.281979, 4.003791, 11.791427], [4.389923, 3.901863, 19.731303], [5.418656, 5.358296, 6.004726], [5.424628, 5.358298, 13.995645], [2.918395, 2.856537, 5.992942], [2.928757, 2.859381, 13.990988], [2.965902, 2.875888, 21.949027], [0.008067, -0.000715, 0.068835], [0.000445, 5.522848, 7.995678], [0.018224, 5.518351, 15.99387], [2.762445, 2.760848, 7.995678], [2.778388, 2.751465, 15.993363], [0.084277, 5.543399, 4.039488], [0.000668, 5.522272, 11.993517], [-0.06653, 5.470433, 19.994385], [2.857197, 2.752771, 3.963032], [2.762668, 2.760272, 11.993517], [2.693579, 2.752422, 20.007272], [2.803062, 5.488422, 1.955097], [2.7887, 5.496081, 9.996631], [2.786141, 5.487786, 17.976835], [0.053312, 2.780205, 1.9485], [0.020869, 2.743202, 9.997087], [0.020242, 2.704939, 17.972854], [2.752017, 0.022105, 6.000395], [2.736636, 0.024463, 13.990404], [5.520595, 2.793402, 6.004323], [5.504467, 2.777342, 13.989948], [5.49876, 2.745981, 22.146852], [1.333751, 1.4163, 23.791814], [1.381235, 1.378864, 31.658159], [1.377928, 1.379838, 39.448853], [4.071786, 1.325687, 24.005571], [4.143235, 1.3768, 31.834566], [4.143244, 1.373526, 39.624487], [4.083815, 1.315082, -0.065487], [1.425204, 4.201017, 23.950128], [1.383213, 4.140864, 31.658159], [1.38437, 4.144905, 39.478756], [4.135047, 4.142646, 24.129427], [4.145213, 4.1388, 31.834566], [4.14914, 4.139071, 39.650476], [4.240609, 4.034054, 0.113109], [0.124476, 5.593345, 25.888075], [0.125132, 5.521128, 33.698012], [0.122358, 5.56003, 41.502881], [2.634339, 2.689203, 25.888839], [2.639316, 2.759128, 33.698012], [2.645203, 2.720126, 41.497625], [1.410621, 1.353264, 27.964103], [1.381235, 1.378864, 35.737865], [1.398698, 1.358739, 43.572029], [4.172932, 1.404797, 27.785026], [4.143235, 1.3768, 35.561457], [4.165135, 1.394946, 43.405355], [1.362064, 4.117694, 27.898933], [1.383213, 4.140864, 35.737865], [1.362198, 4.122693, 43.490774], [4.125427, 4.163261, 27.725181], [4.145213, 4.1388, 35.561457], [4.127237, 4.160995, 43.324871], [5.391659, 5.344064, 21.945333], [5.401901, 5.501582, 29.792718], [5.401316, 5.520536, 37.601311], [5.409375, 5.438965, 45.404287], [2.886988, 2.781357, 29.792932], [2.887132, 2.758536, 37.601311], [2.885885, 2.835201, 45.398323], [0.00337, 5.516448, 23.955135], [0.001224, 5.520832, 31.746362], [0.000352, 5.526561, 39.540887], [2.777022, 2.773713, 23.954874], [2.763224, 2.758832, 31.746362], [2.763361, 2.756803, 39.564623], [2.757487, 2.747562, 0.060843], [-0.006146, 5.523642, 27.845015], [0.001224, 5.520832, 35.649661], [0.002506, 5.519163, 43.427829], [2.757387, 2.75117, 27.84503], [2.763224, 2.758832, 35.649661], [2.763404, 2.765476, 43.482144], [2.760081, 5.524593, 25.908143], [2.765643, 5.520515, 33.698012], [2.764879, 5.524721, 41.495305], [5.525485, 2.756969, 25.862522], [5.522805, 2.758515, 33.698012], [5.524459, 2.76139, 41.498589], [2.730099, 5.547033, 22.110252], [2.760016, 5.514199, 29.797084], [2.760805, 5.521149, 37.601311], [2.764909, -0.00351, 45.365169], [0.002483, 2.757875, 29.790017], [0.003643, 2.759149, 37.601311], [-0.005801, 2.762504, 45.384665]]}}, "run_times": ["r²SCAN relaxation of a strained layer in the DFT code, 2 runs (20 atoms): 23 to 38 s each on 16 vCPUs (AMD EPYC).", "r²SCAN bands and permittivity of a strained layer in the DFT code (20 atoms): 263 s on 16 vCPUs (AMD EPYC).", "r²SCAN, HSE06, dielectric-dependent hybrid and spin–orbit levels of a strained layer in the DFT code, 2 runs (20 atoms): 81 to 138 s each on 16 vCPUs (AMD EPYC).", "r²SCAN relaxation of a strained layer in the DFT code, 2 runs (20 atoms): 57 to 63 s each on 16 vCPUs (AMD EPYC, Intel Xeon).", "r²SCAN bands and permittivity of a strained layer in the DFT code (20 atoms): 167 s on 16 vCPUs (Intel Xeon).", "r²SCAN relaxation of the superlattice (120 atoms): 575 s on 16 vCPUs (Intel Xeon)."]}